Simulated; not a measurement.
{"formula": "ScHfNi2Sn2", "space_group": "P3m1", "property": "electric field gradients and quadrupole couplings", "method": {"name": "r²SCAN", "program": "our DFT code", "known_error": "In our tests on 74 crystals, 83 quadrupole couplings of various elements lay typically 10% from the measured ones, and within 25% four times in five, though small ones can be far off."}, "notes": ["The gradients are for atoms at rest. Vzz is the tensor's principal value of largest size. A coupling is the size of eQVzz/h, for the isotope's tabulated quadrupole moment Q (Stone, IAEA, INDC(NDS)-0833, 2021). A site's number counts its element's sites in the structure's order.", "Spin–orbit coupling is left out, which can move the gradients at and beside Hf and Sn. In our tests it moved some heavy elements' by next to nothing, and Bi's in Bi₂Se₃ by over half."], "caution": "Some of these results are doubtful; see the notes after them.", "values": {"sites": {"Sc": {"Vzz_1e21_V_per_m2": -0.41, "asymmetry": 0.0, "Vzz_axis": "along c", "isotope": "45Sc", "quadrupole_coupling_size_MHz": 2.2, "highest_NQR_line_MHz": 0.472}, "Hf": {"Vzz_1e21_V_per_m2": 0.23, "asymmetry": 0.0, "isotope": "177Hf", "quadrupole_coupling_size_MHz": 18.5, "highest_NQR_line_MHz": 3.97}, "Ni1": {"Vzz_1e21_V_per_m2": -1.8, "asymmetry": 0.0, "isotope": "61Ni", "quadrupole_coupling_size_MHz": 7.06, "highest_NQR_line_MHz": 3.53}, "Ni2": {"Vzz_1e21_V_per_m2": -1.49, "asymmetry": 0.0, "isotope": "61Ni", "quadrupole_coupling_size_MHz": 5.84, "highest_NQR_line_MHz": 2.92}, "Sn1": {"Vzz_1e21_V_per_m2": 5.4, "asymmetry": 0.0}, "Sn2": {"Vzz_1e21_V_per_m2": 7.99, "asymmetry": 0.0}}}, "structure": {"cell": {"a": 4.287, "c": 6.85}, "sites": [["Sc", "1a", 0, 0, 0], ["Hf", "1a", 0, 0, 0.4997], ["Ni", "1b", "1/3", "2/3", 0.1632], ["Ni", "1c", "2/3", "1/3", 0.6481], ["Sn", "1b", "1/3", "2/3", 0.7658], ["Sn", "1c", "2/3", "1/3", 0.2617]], "relaxed_in": "r²SCAN", "starting_structure": "a calculated one from the Open Quantum Materials Database"}, "ground_state": {"method": "r²SCAN", "program": "our DFT code", "energy_above_hull_meV_per_atom": 72, "magnetic_order": "none"}, "notes_on_the_results": {"notes": ["The gradient at Ni1 and Ni2 is less sure than the known error says. In our repeats of gradients over 0.3 × 10²¹ V/m² that passed our other checks, our DFT code's and VASP's sizes differed by over a quarter at 17 of 48 sites of Ni and 12 of 44 of Ir, against 4% of all others.", "At Hf, Ni1, Ni2, Sn1 and Sn2, a coarser mesh of k-points may change the gradient by up to a quarter, or by 0.04 × 10²¹ V/m² where it is small."]}, "run_times": {"this_property": ["Our DFT code, r²SCAN single point with electric field gradients (6 atoms, 4,356 k-points): 27 s on 16 vCPUs (AMD EPYC).", "Our DFT code, r²SCAN single point with electric field gradients (6 atoms, 2,250 k-points): 60 s on 4 vCPUs (AMD EPYC).", "Together these used 11 vCPU-minutes."]}}